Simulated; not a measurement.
{"formula": "Sc4CoGa3", "space_group": "P4/mmm", "property": "relaxed structure and formation energy", "method": {"name": "r²SCAN", "program": "dft", "known_error": "On magnetic metals in our tests, it missed measured formation enthalpies by 0.08 eV per atom and volumes by 2% on average. Its competing phases and elements may have used any of our builds. Put on one zero, their energies agreed within 0.13 meV per atom in nine of ten, but about one magnetic run in fifty ended in another state."}, "notes": ["A learned potential took the relaxation's first steps, and DFT finished it. No distortion of lower symmetry was looked for, except any that an order of spins or orbitals brings, so the crystal may be unstable against one.", "The hull is built from a list of measured and predicted phases of these elements, in the same method. Most of those were relaxed by a learned potential and then loosely by DFT, which in a few left the potential's cell as it was.", "In our tests the cohesive energies of 22 transition metals missed by 0.4 eV per atom on average, and a compound carries its elements' errors in proportion.", "The states at the Fermi level are averaged over about 0.1 eV.", "A label such as Sc1 counts that element's sites, in the structure's order.", "The formation energy is relative to hcp Sc (ferromagnetic in r²SCAN, unlike the real metal; the moments lower that metal by about 40 meV per Sc atom), ferromagnetic fcc Co (lower in r²SCAN than its usual form) and α-Ga.", "Our list of phases has no other structure of this formula, so none was compared.", "r²SCAN puts the magnetic metals Cr, Fe and Co too low in energy beside many of their compounds, so one that has been made can seem unstable, most of all where that element is among its competing phases. In our tests, the formation energies of CoSb, Co₂P, Zr₂Co, HfCo₂, FeGe, FeSi and Cr₃Si lay about 0.1 to 0.2 eV per atom above measured ones, but those of Pt's alloys with Cr or Fe (CrPt₃, FePt, FePt₃ and Fe₃Pt) lay about as far below.", "r²SCAN can give a metal moments that are too large, or that the real one lacks, and can choose the wrong order."], "caution": "Some of these results are doubtful; see the notes after them.", "values": {"formation_energy_eV_per_atom": -0.589, "energy_above_hull_meV_per_atom": 19, "cohesive_energy_eV_per_atom": 4.26, "band_gap_eV": 0.0, "states_at_fermi_level_per_eV_per_atom": 0.32, "unenhanced_sommerfeld_coefficient_mJ_per_K2_per_mol_of_atoms": 0.76, "density_g_per_cm3": 5.18, "volume_Å3_per_atom": 17.94, "magnetic_order": "antiferromagnetic", "kind_of_order_is_decided_in_this_method": false, "net_moment_μB_per_formula_unit": 0.0, "dimensions_of_bonding": 3, "is_polar": false, "nearest_neighbours_Å": {"Sc–Co": 2.74, "Sc–Ga": 2.88}, "neighbours": {"Sc1": "4 Co at 2.74 Å, 4 Ga at 2.88 Å and 6 Sc (1 at 3.03, 4 at 3.24 and 1 at 3.53 Å)", "Sc2": "8 Ga (4 at 2.90 and 4 at 2.91 Å) and 6 Sc (4 at 3.24, 1 at 3.53 and 1 at 3.60 Å)", "Co": "8 Sc at 2.74 Å, 4 Co at 3.24 Å and 2 Ga at 3.27 Å", "Ga1": "8 Sc at 2.91 Å and 4 Ga at 3.24 Å", "Ga2": "8 Sc (4 at 2.88 and 4 at 2.90 Å), 4 Ga at 3.24 Å and 1 Co at 3.27 Å"}, "lowest_mixture_of_other_formulas": [{"formula": "ScGa", "space_group": "Cmcm", "share_of_atoms": 0.5, "formation_energy_eV_per_atom": -0.683, "structure_is_from": "the Materials Project"}, {"formula": "Sc2CoGa", "space_group": "P4/mmm", "share_of_atoms": 0.5, "formation_energy_eV_per_atom": -0.531, "structure_is_from": "Alexandria"}], "energy_above_that_mixture_meV_per_atom": 19}, "structure": {"cell": {"a": 3.238, "c": 13.692}, "sites": [["Sc", "2g", 0, 0, 0.1105], ["Sc", "2g", 0, 0, 0.3687], ["Co", "1c", 0.5, 0.5, 0], ["Ga", "1d", 0.5, 0.5, 0.5], ["Ga", "2h", 0.5, 0.5, 0.2385]], "relaxed_in": "r²SCAN", "before_relaxation": {"source": "a calculated one from the Alexandria database", "space_group": "P4/mmm", "cell": {"a": 3.246, "c": 13.663}, "sites": [["Sc", "2g", 0, 0, 0.1101], ["Sc", "2g", 0, 0, 0.3688], ["Co", "1c", 0.5, 0.5, 0], ["Ga", "1d", 0.5, 0.5, 0.5], ["Ga", "2h", 0.5, 0.5, 0.2389]]}}, "notes_on_the_results": {"notes": ["The relaxed crystal is itself among the listed phases, one from Alexandria.", "The magnetic order is undecided, since the lowest states are too close to rank with confidence."]}, "run_times": {"relaxation_and_ground_state": ["The learned potential PET-OMat, first guess at the structure, which DFT may not use (8 atoms): 9 s on 4 vCPUs (AMD EPYC).", "r²SCAN single point, 8 runs: from 8 s (8 atoms, 256 k-points, light settings) to 42 s (8 atoms, 676 k-points, spin-polarised) on 4 vCPUs (AMD EPYC), summing to 2.7 min.", "r²SCAN single point, 6 runs (spin-polarised): from 14 s (16 atoms, 128 k-points, light settings) to 32 s (32 atoms, 64 k-points, light settings) on 16 vCPUs (AMD EPYC), summing to 2.2 min.", "r²SCAN relaxation, 2 runs (8 atoms, spin-polarised, 6 steps): 16 s (288 k-points) and 20 s (676 k-points) on 16 vCPUs (AMD EPYC).", "r²SCAN single point with band energies (16 atoms, 338 k-points, bands at 100 k-points, spin-polarised): 30 s on 16 vCPUs (AMD EPYC).", "Together these used 64 vCPU-minutes."]}}